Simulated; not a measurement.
{"formula": "Cs3Nb2S11", "space_group": "P2_1/c", "property": "refractive index and optical absorption", "method": {"name": "r²SCAN+rVV10 by independent particles, moved to HSE06's gap, without excitons, local fields, phonons or spin–orbit coupling", "program": "dft", "known_error": "In our tests on 54 crystals with direct gaps over 1.2 eV, it missed the refractive index measured below the gap by 3% on average, while Abbe numbers were about a quarter too high, and absorption near the edge was often only half the measured."}, "notes": ["The onsets share the error of HSE06's gap. In our tests on 150 semiconductors to which it gave 1 to 4 eV, HSE06 missed the measured gap by 0.3 eV on average, and was up to about 1 eV too narrow in ionic ones.", "Coordinates of k are in the reciprocal axes of the conventional cell.", "The remaining notes are on the crystal's structure and ground state.", "The gap in r²SCAN+rVV10 is typically 20 to 30% too narrow, by our tests."], "structure": {"cell": {"a": 12.045, "b": 8.146, "c": 19.541, "beta": 103.75}, "sites": [["Cs", "4e", 0.0088, 0.1797, 0.3383], ["Cs", "4e", 0.2283, 0.1836, 0.1204], ["Cs", "4e", 0.4587, 0.1507, 0.3563], ["Nb", "4e", 0.1965, 0.7266, 0.9963], ["Nb", "4e", 0.289, 0.6369, 0.3422], ["S", "4e", 0.0018, 0.123, 0.5143], ["S", "4e", 0.0824, 0.5207, 0.4565], ["S", "4e", 0.1082, 0.7262, 0.8432], ["S", "4e", 0.2062, 0.6116, 0.7827], ["S", "4e", 0.2284, 0.0729, 0.7702], ["S", "4e", 0.2549, 0.0518, 0.4719], ["S", "4e", 0.2541, 0.745, 0.6122], ["S", "4e", 0.2535, 0.5027, 0.454], ["S", "4e", 0.3693, 0.634, 0.9624], ["S", "4e", 0.4742, 0.7101, 0.3187], ["S", "4e", 0.4837, 0.5673, 0.4081]], "relaxed_in": "r²SCAN+rVV10", "starting_structure": "a measured one from the Crystallography Open Database"}, "values": {"refractive_index_at_long_wavelengths": 2.29, "electronic_permittivity": 5.22, "refractive_index_at_589_nm": 2.49, "refractive_index_at_589_nm_by_polarisation": {"at 36° from c": 2.42, "along b": 2.49, "at 23° from a": 2.56}, "birefringence_at_long_wavelengths": 0.117, "birefringence_at_589_nm": 0.144, "abbe_number": null, "onset_of_direct_absorption_at_1_per_μm_eV": 2.41, "onset_above_band_gap_eV": 0.02, "onset_of_direct_absorption_at_10_per_μm_eV": 2.9, "direct_absorption_at_589_nm_per_μm": 0, "efficiency_of_an_ideal_solar_cell_0.5_μm_thick_by_direct_absorption_percent": 14.0}, "ground_state": {"method": "r²SCAN+rVV10", "program": "dft", "energy_above_hull_meV_per_atom": 0, "magnetic_order": "none"}, "notes_on_the_results": {"notes": ["Every transition is moved up by 0.67 eV, which makes the least direct gap 2.41 eV, as in HSE06. That is also its band gap, to within 0.02 eV.", "The transition across r²SCAN+rVV10's least direct gap, at a point near k = (0.33, 0, −0.33), is weak: its Kane energy 2|p|²/m is 0.09 eV, as a mean over polarisations. The first transition at that point whose mean Kane energy is 1 eV or more lies 1.71 eV higher.", "The polarisations' onsets lie close together: their spread, from where one reaches 1 per μm to where all do, is 0.06 eV.", "Up to 9 eV, the mean ε₂, smoothed by 0.1 eV, has peaks of 5.7 at 4.5 eV and 6.0 at 6.7 eV.", "The mean index rises by 0.2006 from 656 to 486 nm, for an Abbe number of 7.4, which doesn't count, since the crystal absorbs at or near those wavelengths.", "Sunlight (AM1.5G) offers 7.6 mA/cm² above the band gap of 2.39 eV, of which a film 500 nm thick on a mirror, with no reflection at its front, absorbs 7.3. With only the radiative loss of a perfect absorber with that gap, a film's efficiency would be 14.0%."]}, "run_times": {"this_property": ["HSE06 single point with band energies (64 atoms, 4 k-points, bands at 8 k-points): 2.3 min on 32 vCPUs (Intel Xeon).", "r²SCAN+rVV10 single point with independent-particle optics (64 atoms, 12 k-points, 604 bands, k·p interpolation between the k-points): 83 s on 16 vCPUs (AMD EPYC).", "r²SCAN+rVV10 single point with independent-particle optics (64 atoms, 12 k-points, 1 k-point for the optics, 157 empty bands): 69 s on 16 vCPUs (AMD EPYC).", "Together these used 1.9 vCPU-hours."]}}